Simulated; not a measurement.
{"formula": "La2Rh4AlSi3", "space_group": "P-4m2", "property": "orbital make-up of the electronic states", "method": {"name": "r²SCAN, with Löwdin's projections of the states", "program": "our DFT code", "known_error": "In our tests on 61 crystals, our DFT code and VASP agreed within 0.05 eV on a centre and 1 point on a share nine times in ten, but another choice of orbitals often changes a share by 10 to 60% of itself, and typically moves a centre by 0.1 eV, or by 0.3 for an early metal's d and 0.7 for a metal's p."}, "notes": ["Our DFT code projects the states on free atoms' orbitals, made orthogonal by Löwdin's method, and our own script averages over energy, so counts and shares are approximate.", "A shell's centre is the mean energy of the middle 80% of its filled states, over all its element's atoms, and its marks are the means around their 10% and 90% points. Its count includes its share of the bonds, so a formally empty shell has one too.", "Energies are from the Fermi level, and states are counted down to −12 eV, or −17 for La 5d, Al 3p and Si 3p. A shell may have gaps between its marks, so its centre is a mean and needn't be a level. Weight in a distant band can pull a mark far out, and the centre too.", "Densities of states are of both spins, and are converged to about 5%, except beside narrow peaks and in dips. Those at the Fermi level are averaged over about 0.1 eV, so beside a steep edge they take in its tail.", "The rest of the states lies in shells that aren't named, such as most elements' outer s, or in no orbital, as between the atoms. Most metals' empty p shells aren't projected on, so their neighbours' counts and shares take in part of that weight.", "The d shell of La is wide enough to take in part of the neighbours' states, so its weight in the filled states and at the Fermi level can be too high.", "The f shell of La is empty in the free atom, so its count is mixed in from other states, and its weight in the filled states and at the Fermi level depends much on the projection."], "values": {"filled_shells": {"La 5d": {"electrons_per_atom": 2.1, "centre_eV": -2.8, "lower_mark_eV": -7.4, "upper_mark_eV": -0.3}, "La 4f": {"electrons_per_atom": 0.2, "centre_eV": -2.08, "lower_mark_eV": -5.0, "upper_mark_eV": -0.2}, "Rh 4d": {"electrons_per_atom": 8.4, "centre_eV": -3.03, "lower_mark_eV": -4.9, "upper_mark_eV": -1.5}, "Al 3p": {"electrons_per_atom": 1.9, "centre_eV": -3.68, "lower_mark_eV": -9.9, "upper_mark_eV": -0.4}, "Si 3p": {"electrons_per_atom": 2.7, "centre_eV": -3.55, "lower_mark_eV": -5.9, "upper_mark_eV": -0.7}}, "states_at_the_fermi_level_per_eV_per_atom": 0.7, "mean_states_per_eV_per_atom_in_ranges_from_the_fermi_level": {"−1.5 to 0 eV": 0.5, "−0.3 to 0 eV": 0.66, "0 to 0.3 eV": 0.62, "0 to 1.5 eV": 0.52}, "shares_at_the_fermi_level_percent": {"Rh 4d": 29, "La 5d": 26, "Si 3p": 22, "Al 3p": 9, "La 4f": 3, "the rest": 9}, "states_at_the_fermi_level_per_eV_per_atom_of_its_element": {"La 5d": 0.93, "La 4f": 0.1, "Rh 4d": 0.52, "Al 3p": 0.65, "Si 3p": 0.53}}, "structure": {"cell": {"a": 4.188, "c": 10.126}, "sites": [["La", "2g", 0, 0.5, 0.252], ["Rh", "1a", 0, 0, 0], ["Rh", "1b", 0.5, 0.5, 0], ["Rh", "2g", 0, 0.5, 0.6338], ["Al", "1c", 0.5, 0.5, 0.5], ["Si", "1d", 0, 0, 0.5], ["Si", "2g", 0, 0.5, 0.8771]], "relaxed_in": "r²SCAN", "starting_structure": "a calculated one from the Alexandria database"}, "ground_state": {"method": "r²SCAN", "program": "our DFT code", "energy_above_hull_meV_per_atom": 45, "magnetic_order": "none"}, "notes_on_the_results": {"notes": ["Within 1.5 eV of the Fermi level the density of states, per eV and atom and averaged over about 0.1 eV, is highest (0.71) at −0.05 eV. Within 1.5 eV of the Fermi level it is lowest (0.33) at +1.25 eV."]}, "run_times": {"this_property": ["Our DFT code, r²SCAN single point with density of states (10 atoms, 324 k-points, 1,792-point k-mesh for the density of states): 29 s on 16 vCPUs (AMD EPYC)."]}}